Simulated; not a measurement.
{"formula": "BaHI3O9", "space_group": "P2_1/c", "property": "point defect", "of": {"defect": "K on Ba's site"}, "method": {"name": "HSE06 supercell at one k-point, with the atoms held where r²SCAN left them after a search in PBEsol, and corrected for its size", "program": "VASP 6.6.1, with our DFT code for the band gap and the permittivities, and pydefect 0.10.1 for the correction", "known_error": "Only two deep acceptors' levels were checked, which were 0.06 and 0.13 eV deeper than measured; it binds localised holes less deeply than our study in r²SCAN, by up to 2 eV in the widest gaps."}, "notes": ["Charges from +3 to −1 were calculated, in a supercell of 112 atoms whose images lie 11.2 Å apart. There, at one mean-value k-point, away from Γ, VASP relaxed 18 defect structures with PBEsol, and then, with r²SCAN, the best at each charge that the defect held. A relaxation stops, often at its first step in the second functional, once it is predicted to gain under 4 meV more in the first or 8 meV in the second, and that gain is counted. One that runs out of steps may have up to 50 meV left. The size correction (after Kumagai and Oba) uses a static permittivity of 9.0 to 11.4 by axis.", "This K has no valence electron left to give once the defect's charge is −1, so at +3 the further holes are on the host's atoms. Only the nearest neighbours are listed, so longer bonds may be left out.", "The remaining notes are on the crystal's structure and ground state.", "The gap in r²SCAN is typically 20 to 30% too narrow, by our tests.", "With spin–orbit coupling a gap in r²SCAN is usually too narrow, so it needn't be nearer the real one than the gap without."], "caution": "Some of these results are doubtful; see the notes after them.", "structure": {"cell": {"a": 7.793, "b": 8.038, "c": 13.849, "beta": 92.76}, "sites": [["Ba", "4e", 0.1513, 0.2041, 0.001], ["H", "4e", 0.2817, 0.6635, 0.6759], ["I", "4e", 0.0299, 0.5095, 0.2318], ["I", "4e", 0.3219, 0.6696, 0.9667], ["I", "4e", 0.4335, 0.2054, 0.2715], ["O", "4e", 0.0071, 0.1889, 0.6701], ["O", "4e", 0.0527, 0.5469, 0.6526], ["O", "4e", 0.1623, 0.1031, 0.3287], ["O", "4e", 0.1804, 0.5526, 0.0415], ["O", "4e", 0.2329, 0.6277, 0.4874], ["O", "4e", 0.3375, 0.7019, 0.7367], ["O", "4e", 0.3378, 0.1005, 0.8045], ["O", "4e", 0.4031, 0.2152, 0.1421], ["O", "4e", 0.485, 0.1758, 0.4524]], "relaxed_in": "r²SCAN", "starting_structure": "a measured one from the Crystallography Open Database"}, "values": {"host_band_gap_eV": 4.74, "stable_charges": null, "transition_levels": [{"charges": "+3/+2", "above_valence_band_eV": null, "below_conduction_band_eV": null}, {"charges": "+2/-1", "above_valence_band_eV": null, "below_conduction_band_eV": null}]}, "ground_state": {"method": "r²SCAN", "program": "our DFT code", "energy_above_hull_meV_per_atom": 0, "magnetic_order": "none"}, "notes_on_the_results": {"notes": ["VASP then ran HSE06 on five of the defect's structures and on the perfect cell, with the atoms held. Those are the states that were stable in r²SCAN or might become so, and the hybrid hasn't tested any other charge. The valence-band top is the perfect cell's highest level, moved by r²SCAN's step from its k-point to the true top, and the gap of 4.7 eV is HSE06's by our DFT code. These values leave out spin–orbit coupling, which narrows the ground state's gap by 0.11 eV.", "The study in r²SCAN has these doubts. At a charge of +3, but for the move of the valence-band top to HSE06's, holes are bound hardly more deeply than in the perfect crystal, if at all, and may lie on the host. So that charge isn't counted. At a charge of +2, but for the move of the valence-band top to HSE06's, holes are bound hardly more deeply than in the perfect crystal, if at all, and may lie on the host. So that charge isn't counted. The closed shell at a charge of +1 came out unstable beside a stable open one, from whose structure it wasn't started. So a lower form or spin of it may have been missed, and its energy and levels aren't settled. By this method a hole also traps itself in the perfect crystal, by 0.67 eV, so no more than the rest of its depth binds it to the defect. Whether a charge more positive than +1 is stable isn't known, since that turns on an energy that this method can't give. The hybrid ran only on its structures, so a level beside a charge of +3, +2 and +1 isn't settled here either.", "As the Fermi level rises through the gap, the defect's charge seems to go from +3 to +2, then −1. (+3/+2) isn't settled, and came out 0.52 eV above the valence-band top and 4.22 eV below the conduction-band bottom. (+2/−1) isn't settled: at a charge of 0, the study in r²SCAN, with self-interaction taken out, traps its hole, and the hybrid binds it less than that study does, and by under 0.6 eV if at all, on a structure from that study. Whatever that state's energy, the charges +1 and −1 cross 0.69 eV above the valence-band top and 4.04 eV below the conduction-band bottom, so the acceptor level is at least that deep. The charge of +2 may not be stable at all, since the state at a charge of 0 may lie lower.", "Counting from the valence-band top, the study from r²SCAN's energies, in the same gap, has (+3/+2) at 0.43 eV; (+2/0) unsettled at 0.67 eV; (0/−1) at 1.13 eV. That study's energy at a charge of 0 isn't plain r²SCAN's, whose self-interaction tends to spread a carrier. The trapped hole's energy is taken from its orbital, as calculated in the same structure without that carrier. Not all of that study's levels are settled.", "At a charge of −1, it has 11 O at 2.78 to 3.39 Å, where Ba had 11 O at 2.70 to 3.27 Å. At a charge of +2, with one unpaired electron and 91% of the atoms' spin on two O, it has 11 O at 2.79 to 3.33 Å, where Ba had 11 O at 2.70 to 3.27 Å, and one O atom has moved 2.2 Å off its site, and two O have formed a bond of 1.31 Å. At a charge of +3, it has 11 O at 2.84 to 3.46 Å, where Ba had 11 O at 2.70 to 3.27 Å, and one O atom has moved 2.7 Å off its site, and two O have formed a bond of 1.44 Å.", "At a charge of +3, HSE06 leaves a force of 1.2 eV/Å, net of any in the perfect cell, on an atom, so that state might gain up to some tenths of an eV by relaxing. With self-interaction taken out, the study in r²SCAN traps a hole 1.13 eV from the valence-band top, at a charge of 0. Methods can differ by half an eV or more on such a carrier, even on one structure.", "At a charge of +3 at least one starting structure didn't settle, or rearranged the whole cell, and is left out.", "These further numbers aren't settled. A state at a charge of 0 isn't counted, since a carrier is bound less than in r²SCAN with its self-interaction taken out. If it is counted, then by HSE06's own states, at +3, +2, +1, 0 and −1, the metastable (0/−1) lies 0.45 eV above the valence-band top, and (+2/−1) lies 0.85 eV above the valence-band top.", "HSE06 often makes so wide a gap too narrow, by a few tenths of an eV or, in the widest, by over 2 eV, so levels may lie further from one edge or both than is given, and one just inside the true gap may be missed.", "The remaining notes are on the crystal's structure and ground state.", "The ground state's band edges weren't searched for again with spin–orbit coupling, so its gap with that may be too wide."]}, "run_times": {"this_property": ["Our DFT code, r²SCAN single point (56 atoms, 12 k-points): 9 s on 16 vCPUs (AMD EPYC).", "Our DFT code, HSE06 single point with band energies (56 atoms, 8 k-points, bands at 2 k-points): 4.8 min on 32 vCPUs (AMD EPYC).", "Our DFT code, r²SCAN single point with band energies (56 atoms, 24 k-points, bands at 4 k-points): 20 s on 16 vCPUs (AMD EPYC).", "Our DFT code, r²SCAN DFPT Γ-point phonons, permittivity and Born charges with their ground state (56 atoms, 12 k-points, further k-points of its own for the field's response): 9.4 min on 16 vCPUs (Intel Xeon).", "pydefect, finite-size charge corrections, 34 runs: 2 to 5 s each on 4 vCPUs, summing to 77 s.", "Its runs, timed or not, include those on the perfect crystal, and the semilocal search for the defect's structures."]}}